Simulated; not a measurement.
{"formula": "Cu2InGaTe2Se2", "space_group": "C2", "property": "doping limits", "method": {"name": "r²SCAN+rVV10 supercells of the charged native defects, at one k-point, corrected for their size, and set against HSE06's band edges", "program": "VASP 6.6.1, with our DFT code for the band edges and the permittivity, and pydefect 0.10.1 for the correction", "known_error": "Where two crystals' limits differed by 0.75 eV or more, the one with the lower value had reached the higher measured carrier density in 26 of 26 p-type pairs, mostly against three oxides, and 36 of 47 n-type ones, and in wide gaps the limits can be too hopeful by 0.7 eV or more."}, "notes": ["A limit is the Fermi level at which the first of these native defects costs nothing, and says nothing of whether a dopant dissolves or is shallow.", "The remaining notes are on the crystal's structure and ground state.", "r²SCAN+rVV10 puts Cu's and Ag's filled d levels too high, so such a compound's gap is typically 0.6 to 1.1 eV too narrow, and can close.", "With spin–orbit coupling a gap in r²SCAN+rVV10 is usually too narrow, so it needn't be nearer the real one than the gap without."], "structure": {"cell": {"a": 8.336, "b": 11.744, "c": 5.893, "beta": 134.89}, "sites": [["Cu", "2a", 0, 0, 0], ["Cu", "2b", 0, 0.2748, 0.5], ["In", "2a", 0, 0.5055, 0], ["Ga", "2b", 0, 0.769, 0.5], ["Te", "4c", 0.2236, 0.1433, 0.9858], ["Se", "4c", 0.2354, 0.8826, 0.4725]], "relaxed_in": "r²SCAN+rVV10", "starting_structure": "a calculated one from the Materials Project"}, "values": {"host_band_gap_eV": 0.97, "p_type_limit_above_valence_band_eV": -0.29, "n_type_limit_below_conduction_band_eV": 0.35, "growth_for_these_limits": "the best for each doping"}, "ground_state": {"method": "r²SCAN+rVV10", "program": "our DFT code", "energy_above_hull_meV_per_atom": 34, "magnetic_order": "none"}, "notes_on_the_results": {"notes": ["The limits are from vacancies of Cu, In, Ga, Te and Se; interstitial Cu, In, Ga, Te and Se; the antisites Se on Cu, Se on Ga, Se on In, Te on Cu, Te on Ga, Te on In, Cu on Se, Cu on Te, Ga on Se, Ga on Te, Ga on Cu, In on Se, In on Te, In on Cu, Cu on Ga, Cu on In, Ga on In and In on Ga. Net charges are in brackets, with any spin. With its electrons paired, each is taken at its usual charges, or, if it has none, at growing charges of both signs, up to one that is too great for it, and beyond 4 only as far as its ions' full charges lead. Unpaired electrons are tried where one of those states has a level for them. A listed state needn't be the defect's stable one anywhere in the gap, and at a high charge may include carriers that the host traps beside it. The supercell has 48 atoms, and its images lie 11.0 Å apart. There, at one mean-value k-point, away from Γ, VASP relaxed 137 defect structures with PBEsol, and then, with r²SCAN+rVV10, each defect's best at each charge that it held. A relaxation stops, often at its first step in the second functional, once it is predicted to gain under 4 meV more in the first or 8 meV in the second, and that gain is counted. One that runs out of steps may have up to 50 meV left. The size correction (after Kumagai and Oba) uses a static permittivity of 12.0 to 12.6 by axis, from our DFT code's perturbation theory with r²SCAN. That functional gives this crystal a direct gap of only 0.38 eV, so the permittivity is a rough one, from a coarse k-mesh that avoids the points of high symmetry.", "Aligned by the mean electrostatic potential, HSE06's valence-band top lies 0.43 eV below r²SCAN+rVV10's, and its conduction-band bottom 0.20 eV above r²SCAN+rVV10's, whose gap is 0.35 eV with the supercell's settings. These values leave out spin–orbit coupling, which narrows the ground state's gap by 0.11 eV. The chemical potentials are bounded by the crystal's competing phases, calculated in our DFT code with r²SCAN+rVV10 at 0 K. Any lower form of its own formula is ignored. These energies put the crystal 34 meV per atom above its competing phases of other formulas, so it is taken as level with them, which narrows the chemical potentials' range or fixes them.", "p-type limit: −0.29 eV, counted from the valence-band top into the gap, and so inside the band. Only with the Fermi level there would In on Cu (2+) cost nothing. By HSE06's edges that is too near the edge to tell whether p-type doping is hindered. This is with chemical potentials, counted from the elements at 0 K, of −0.14 eV for Cu, −1.19 eV for In, −1.29 eV for Ga, 0.00 eV for Te and −0.41 eV for Se, in equilibrium with elemental Te, solid CuGaSe₂ from the Materials Project, solid CuInTe₂ from the Materials Project, solid CuTe from the Materials Project and solid CuInSe₂ from the Materials Project.", "In that growth, with the Fermi level at the valence-band top, the formation energies, in the order in which the donors would pin it, are 0.59 eV for In on Cu (2+), 0.68 eV for Ga on Cu (2+), 2.38 eV for Te on Cu (3+), 0.80 eV for interstitial Cu (+), 2.56 eV for interstitial In (3+), 0.97 eV for Te on Ga (+), 1.01 eV for Te on In (+), 3.44 eV for interstitial Ga (3+), 2.40 eV for interstitial Ga (2+, spin 1/2), 2.50 eV for the Te vacancy (2+), 1.34 eV for In on Cu (+, spin 1/2), 2.69 eV for interstitial In (2+, spin 1/2), 4.35 eV for In on Se (3+), 1.49 eV for Se on Ga (+), 1.52 eV for Se on In (+), 1.52 eV for Ga on Cu (+, spin 1/2), 1.75 eV for Te on Cu (+), 1.83 eV for Se on Cu (+), 2.27 eV for Cu on Se (+), 2.29 eV for In on Te (+), 2.47 eV for interstitial Ga (+), 2.48 eV for interstitial In (+), 2.63 eV for In on Se (+), 2.86 eV for Ga on Se (+), 3.14 eV for Cu on Te (+) and 3.42 eV for Ga on Te (+). Where a defect costs more at a greater charge, by these energies it never takes that charge with the Fermi level in the gap. In on Cu (2+) has 2 Se at 2.63 Å and 2 Te at 2.74 Å, where Cu had 2 Se at 2.45 Å and 2 Te at 2.55 Å.", "n-type limit: 0.35 eV, counted from the conduction-band bottom into the gap. With the Fermi level there, the Cu vacancy (−) costs nothing. This is with chemical potentials, counted from the elements at 0 K, of 0.00 eV for Cu, −0.94 eV for In, −1.04 eV for Ga, −0.19 eV for Te and −0.60 eV for Se, in equilibrium with elemental Cu, solid CuGaSe₂ from the Materials Project, solid CuInTe₂ from the Materials Project, solid CuInSe₂ from the Materials Project and solid Cu₇Te₄ from OQMD.", "In that growth, with the Fermi level at the conduction-band bottom, the formation energies, in the order in which the acceptors would pin it, are −0.35 eV for the Cu vacancy (−), −0.46 eV for Cu on Ga (2−), −0.40 eV for Cu on In (2−), 0.06 eV for Cu on Ga (−, spin 1/2), 0.33 eV for the Ga vacancy (3−), 0.14 eV for Cu on In (−, spin 1/2), 0.44 eV for the In vacancy (3−), 0.62 eV for the Ga vacancy (2−, spin 1/2), 0.76 eV for the In vacancy (2−, spin 1/2), 1.50 eV for the Te vacancy (2−), 2.87 eV for Cu on Se (3−), 1.98 eV for the Se vacancy (2−), 2.46 eV for interstitial Se (2−), 4.11 eV for Ga on Se (3−), 4.18 eV for interstitial Te (3−, spin 1/2), 2.93 eV for interstitial Te (2−), 2.96 eV for Ga on Se (2−, spin 1/2), 3.16 eV for Ga on Te (2−, spin 1/2), 3.23 eV for Cu on Se (2−, spin 1/2), 1.66 eV for Cu on Te (−), 3.38 eV for In on Se (2−, spin 1/2), 2.10 eV for the Te vacancy (−, spin 1/2), 2.23 eV for interstitial Se (−, spin 1/2), 2.33 eV for Cu on Se (−), 2.36 eV for the Se vacancy (−, spin 1/2), 2.48 eV for Ga on Te (−), 2.54 eV for Ga on Se (−), 2.54 eV for In on Te (−), 2.59 eV for In on Se (−) and 3.24 eV for interstitial Te (−, spin 1/2). Where a defect costs more at a greater charge, by these energies it never takes that charge with the Fermi level in the gap. For a lower form of interstitial Te (2−) there is only a rough estimate from PBEsol, by which it would pin the Fermi level later. Around the Cu vacancy (−), its 2 nearest Se (at first 2.45 Å away) move by under 0.05 Å on average, and its 2 nearest Te (at first 2.55 Å away) move about 0.2 Å inwards.", "The Se vacancy (2+), the Se vacancy (+), the Te vacancy (+), Se on Cu (3+), Se on Cu (2+), Se on Ga (3+), Se on Ga (2+), Se on In (3+), Se on In (2+), Te on Cu (2+), Te on Ga (3+), Te on Ga (2+), Te on In (3+), Te on In (2+), Cu on Se (3+), Cu on Se (2+), Cu on Te (3+), Cu on Te (2+), Ga on Se (3+), Ga on Se (2+), Ga on Te (3+), Ga on Te (2+), In on Se (5+), In on Se (2+), In on Se (4+), In on Te (3+) and In on Te (2+) are left out, since each doesn't hold that charge here, and takes electrons from the valence band or from distant atoms. Cu on Te (3−), Cu on Te (2−), Ga on Te (3−), Ga on In (2−), Ga on In (−), In on Se (3−), In on Te (3−), In on Te (2−), In on Ga (2−) and In on Ga (−) are left out, since each doesn't hold that charge here, and gives electrons to the conduction band or to distant atoms. Whether a defect holds a charge was tested only in PBEsol or r²SCAN, so a state that is left out might be held with the Fermi level between r²SCAN's band edge and HSE06's. The p-type limit lies beyond r²SCAN's own band edge, so such a state could pin the Fermi level sooner. A hole or an electron in a wide orbital that is made of a band's own states is taken to move with that band's edge from r²SCAN to HSE06. The formation energies above include that change, which is 0.85 eV for interstitial Ga (3+), 0.43 eV for interstitial In (2+, spin 1/2), 0.85 eV for Cu on Te (+), 0.85 eV for Ga on Te (+), 1.70 eV for In on Se (3+), 0.43 eV for the Se vacancy (−, spin 1/2), 0.43 eV for the Te vacancy (−, spin 1/2), 0.43 eV for the Ga vacancy (2−, spin 1/2), 0.43 eV for the In vacancy (2−, spin 1/2), 0.20 eV for interstitial Te (3−, spin 1/2), 0.43 eV for Cu on Se (2−, spin 1/2), 0.43 eV for Cu on Ga (−, spin 1/2), 0.43 eV for Cu on In (−, spin 1/2), 0.39 eV for Ga on Se (3−), 0.20 eV for Ga on Te (2−, spin 1/2) and 0.20 eV for In on Se (2−, spin 1/2)."]}, "run_times": {"this_property": ["Our DFT code, r²SCAN single point, 2 runs (8 atoms): 21 s (48 k-points) and 23 s (200 k-points) on 4 vCPUs.", "Our DFT code, r²SCAN single point with band energies (8 atoms, 128 k-points, bands at 180 k-points): 18 s on 16 vCPUs (AMD EPYC).", "Our DFT code, r²SCAN single point with band energies, 2 runs (8 atoms): 15 s (128 k-points, bands at 5 k-points) and 19 s (112 k-points, bands at 4 k-points) on 4 vCPUs.", "Our DFT code, HSE06 single point with band energies (8 atoms, 75 k-points, bands at 2 k-points): 2.3 min on 16 vCPUs (AMD EPYC).", "Our DFT code, HSE06 single point (8 atoms, 75 k-points): 77 s on 16 vCPUs (AMD EPYC).", "Our DFT code, r²SCAN DFPT permittivity and Born charges with their ground state (8 atoms, 45 k-points): 8.3 min on 4 vCPUs (Intel Xeon 6975P-C).", "Our DFT code, r²SCAN DFPT Γ-point phonons with their ground state (8 atoms, 45 k-points): 45 min on 4 vCPUs (Intel Xeon 6975P-C).", "pydefect, finite-size charge corrections, 196 runs: 2 to 4 s each on 4 vCPUs, summing to 7.5 min.", "Its runs, timed or not, include those on the perfect crystal, and any on an element, but not those behind its hull of competing phases."]}}